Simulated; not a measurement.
{"formula": "KNaHgS2", "space_group": "Cmme", "property": "effective masses", "method": {"name": "r²SCAN+rVV10 without spin–orbit coupling or phonons, as the bare bands' conductivity masses, averaged over each edge's carriers at 300 K", "program": "The DFT code and BoltzTraP2 26.3.1", "known_error": "In our tests against HSE06 with spin–orbit coupling, r²SCAN's mean masses were 8% off for the electrons of 12 semiconductors and 13% off for the holes of nine, which were mostly too light."}, "notes": ["A carrier's mass is the harmonic mean over directions.", "The distance to the next band is the least at one k-point, among the states within 0.1 eV of the edge.", "Coordinates of k are in the reciprocal axes of the conventional cell.", "The remaining notes are on the crystal's structure and ground state.", "The gap in r²SCAN+rVV10 is typically 20 to 30% too narrow, by our tests."], "structure": {"cell": {"a": 6.314, "b": 14.165, "c": 5.979}, "sites": [["K", "4g", 0, 0.25, 0.2745], ["Na", "4a", 0.25, 0, 0], ["Hg", "4d", 0, 0, 0.5], ["S", "8m", 0, 0.1235, 0.7575]], "relaxed_in": "r²SCAN+rVV10", "starting_structure": "a calculated one from the Alexandria database"}, "values": {"electron_mass_mₑ": 0.43, "electron_masses_by_direction_mₑ": {"along b": 0.27, "along c": 0.54, "along a": 0.7}, "electron_density_of_states_mass_mₑ": 0.45, "effective_density_of_conduction_states_at_300_K_per_cm3": 7.7e+18, "conduction_bottom_at": "Γ", "distance_to_the_next_conduction_band_eV": 0.46, "hole_mass_mₑ": 1.8, "hole_masses_by_direction_mₑ": {"along b": 0.88, "along c": 2.7, "along a": 6.1}, "hole_density_of_states_mass_mₑ": 4.7, "effective_density_of_valence_states_at_300_K_per_cm3": 2.6e+20, "valence_top_at": "zone-boundary point k = (0, 0, 0.5)", "distance_to_the_next_valence_band_eV": 0.05}, "ground_state": {"method": "r²SCAN+rVV10", "program": "dft", "energy_above_hull_meV_per_atom": 30, "magnetic_order": "none"}, "run_times": {"this_property": ["r²SCAN+rVV10 single point with band energies (10 atoms, 36 k-points, bands at 42 k-points): 26 s on 4 vCPUs (Intel Xeon).", "r²SCAN+rVV10 single point with band energies, 5 runs (10 atoms, 36 k-points): from 7 s (bands at 255 k-points) to 19 s (bands at 258 k-points) on 16 vCPUs (Intel Xeon), summing to 65 s.", "BoltzTraP2, band interpolation and Boltzmann transport (10 atoms, 5 bands, 653 irreducible k-points): 19 s on 4 vCPUs (AMD EPYC).", "Together these used 20 vCPU-minutes."]}}